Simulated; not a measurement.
{"formula": "Rh7Ir4Pt", "space_group": "P-1", "property": "Bader charges", "method": {"name": "r²SCAN, with Bader's analysis of the density", "program": "our DFT code", "known_error": "In our tests on over 100 crystals, our DFT code's and VASP's mean charges of an element differed by 0.01 e in the median, and by about 0.3 e at most, in perchlorates, where our DFT code's match a calculation with all the electrons."}, "notes": ["A Bader charge is not an oxidation state: in a salt it's usually smaller, and in an alloy it also counts how the atoms share the space.", "Our own script averages the atoms' charges, and gives any maximum of the density on a bond between two like atoms of a non-metal or metalloid to those atoms.", "Electrons between the atoms, as in an electride, count as an atom's unless the density has a maximum there.", "The values leave out spin–orbit coupling."], "structure": {"cell": {"a": 4.685, "b": 5.411, "c": 7.155, "alpha": 100.89, "beta": 109.13, "gamma": 90}, "sites": [["Rh", "1a", 0, 0, 0], ["Rh", "2i", 0.1682, 0.4162, 0.6631], ["Rh", "2i", 0.3342, 0.8356, 0.3365], ["Rh", "2i", 0.496, 0.2465, 0.0003], ["Ir", "2i", 0.1646, 0.9155, 0.6673], ["Ir", "2i", 0.3376, 0.3318, 0.3364], ["Pt", "1c", 0, 0.5, 0]], "relaxed_in": "r²SCAN", "starting_structure": "a calculated one from the Alexandria database"}, "values": {"mean_charges_e": {"Rh": 0.09, "Ir": -0.09, "Pt": -0.29}, "mean_basin_volumes_Å3": {"Rh": 13.2, "Ir": 14.9, "Pt": 15.6}}, "ground_state": {"method": "r²SCAN", "program": "our DFT code", "energy_above_hull_meV_per_atom": 8, "magnetic_order": "none"}, "run_times": {"this_property": ["Our DFT code, r²SCAN single point with Bader charges (12 atoms, 540 k-points): 37 s on 16 vCPUs (AMD EPYC)."]}}